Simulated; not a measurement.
{"formula": "AgZr(BO3)2", "space_group": "C2/c", "property": "band gap", "method": {"name": "HSE06, without phonons or spin–orbit coupling", "program": "dft", "known_error": "We have no test on such magnets, and in our tests on 44 magnetic insulators of 3d metals HSE06 missed the measured gap by 0.7 eV on average."}, "notes": ["Whether the gap is direct is judged in the zone of the magnetic cell, which is twice as large as the crystal's primitive cell and folds its bands.", "The remaining notes are on the crystal's structure and ground state.", "r²SCAN can choose the wrong magnetic order, or give one to a crystal that really has none."], "structure": {"cell": {"a": 7.271, "b": 9.867, "c": 6.544, "beta": 109.5}, "sites": [["Ag", "4e", 0, 0.0907, 0.25], ["Zr", "4e", 0, 0.5671, 0.25], ["B", "8f", 0.2429, 0.3398, 0.2551], ["O", "8f", 0.0884, 0.3972, 0.0919], ["O", "8f", 0.1759, 0.0673, 0.5843], ["O", "8f", 0.2091, 0.2919, 0.7543]], "relaxed_in": "r²SCAN", "starting_structure": "a calculated one from the Alexandria database"}, "values": {"band_gap_eV": 1.8, "gap_type": "indirect", "least_direct_gap_eV": 1.87, "sizes_of_the_largest_moments_within_atomic_spheres_μB": {"Ag": 0.48}}, "ground_state": {"method": "r²SCAN", "program": "dft", "energy_above_hull_meV_per_atom": 94, "band_gap_eV": 0.55, "magnetic_order": "antiferromagnetic"}, "run_times": {"this_property": ["HSE06 single point with band energies (40 atoms, 20 k-points, bands at 9 k-points, spin-polarised): 1.8 min on 16 vCPUs (AMD EPYC)."]}}